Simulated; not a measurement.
{"material": "amorphous SiO₂/largely crystalline HfO₂ with an oxide layer of 75% Nb and 25% Zr", "family": "dipole layers between amorphous silica and largely crystalline hafnia", "design": {"dopant": "Nb", "codopant": "Zr", "share": 25}, "added_cations_1e14_per_cm2": {"Nb": 5.44, "Zr": 1.81}, "method": "Learned potentials made this structure. NEP89 quenched the two films, and PET-MAD relaxed them, and then, with every mass set to 25 u, melted the middle of the stack at 5000 K, held it at 3200 K for 4.5 ps, cooled it to 1400 K in 9 ps and then to 100 K, and relaxed it. r²SCAN at 500 eV (PAW, Γ point, dipole correction) then relaxed it for up to 12 steps, towards 0.12 eV/Å. Atoms tagged 0 stayed where the potentials put them, and those tagged 2 moved as one body. The undoped stacks' and crystalline oxides' values were calculated beforehand in the DFT code, with the same PAW files. A threshold shift is the vacuum step of a blank, which is the same stack with a layer of HfO₂, less this stack's.", "check_against_measurements": "This method missed its check: for six elements, differences between mean shifts were 0.32 V off, where 0.25 was allowed and predicting no change gives 0.44. That supports a large change's direction, and not its size. The other quantities are unchecked. No measured shift was compared for Nb. No measured shift was compared for Zr.", "limits": "There is no silicon channel, gate metal or fixed charge, and the layer was put at the interface by hand. The potentials have no explicit long-range electrostatics. PET-MAD's energies favour large dipoles more than r²SCAN's do, so it probably exaggerates differences between layers. The slab's free faces can set its gap. The melt's height is fixed by an assumed volume for each oxide, which the added thickness mostly repeats.", "note": "This is one small glass. Its step scatters from glass to glass by 0.6 to 1.2 V, depending on the layer, so only the mean of many is a prediction. A state's shares are as the DFT code divides it among the atoms, and another division would give other shares.", "zero_of_the_shifts": "The blank only adds HfO₂ to HfO₂, which should shift nothing, yet its vacuum step lies 0.26 ± 0.05 V from that of the stack with no layer, for an unknown cause. So the zero of these shifts is unsure by about that much, and those from the blank were mostly more negative than the measured ones. This layer's mean shift is negative from the blank and positive from the stack with no layer, so the calculation doesn't show which way it moves a threshold.", "threshold_shift_of_all_cells_V": {"mean": -0.156, "standard_error": 0.06, "cells": 126, "mean_from_the_stack_with_no_layer": 0.112}, "r2SCAN": {"vacuum_step_hafnia_less_silica_eV": -0.926, "slab_gap_eV": 2.915, "highest_filled_state_shares": {"Si": 0.0, "O": 0.94, "Hf": 0.05, "Nb": 0.0, "Zr": 0.0}, "lowest_empty_state_shares": {"Si": 0.0, "O": 0.34, "Hf": 0.06, "Nb": 0.58, "Zr": 0.01}, "threshold_shift_V": -0.554, "largest_force_left_eV_per_angstrom": 0.077, "dopants": {"Nb": {"effective_coordination_number": 4.88, "oxygen_bond_angstrom": 1.925, "share_of_its_oxygens_on_Si": 0.27, "share_of_its_oxygens_on_Hf": 0.58}, "Zr": {"effective_coordination_number": 5.21, "oxygen_bond_angstrom": 2.065, "share_of_its_oxygens_on_Si": 0.1, "share_of_its_oxygens_on_Hf": 0.7}}, "Si_O_Si_bridges": 44, "oxygens_on_one_Si": 8, "O_O_bonds": 0}, "structure_from_the_learned_potentials": {"cell_angstrom": [10.5, 10.5, 30.0], "elements": "Si O Si O O O O O O Si O O Si O O O Si O O O Si O O O Si O O O O O Si O Si Si Si Si Si Si O O O O O Si Si O O O Si O O Si O Si Si O O Si O Si O O O O Si O O O O O Si O O Hf O O O O O O O O Hf Hf O Hf O O Hf O O O O O O O O O Hf Hf Hf Hf Hf Hf Hf O Hf O O O O O Hf Hf Hf Hf O O O Hf O O O Hf O O O Hf O O O O O Hf Hf O O O O Hf O Hf O O Nb O O O Nb O O O Nb O Zr O O O Nb O O Nb O Zr O O O O O Nb O", "tags": "001010011000010001111111000001010000111000110110110101100110010001101110211221221112112121212112221212111221111211212211222211222212122112121221111111111111111111111111111", "positions_angstrom": [[4.132, 8.754, 6.094], [2.688, 8.373, 5.392], [8.167, 9.098, 14.412], [7.721, 10.191, 6.455], [8.537, 8.775, 12.835], [3.812, 10.216, 6.702], [1.936, 1.716, 6.213], [3.889, 3.351, 10.147], [4.355, 9.146, 12.254], [5.612, 3.394, 6.806], [0.353, 2.418, 8.302], [10.269, 0.332, 6.808], [8.254, 7.881, 8.63], [9.269, 2.793, 10.491], [8.756, 3.938, 8.065], [3.432, 5.638, 8.512], [9.342, 2.672, 8.896], [1.835, 2.01, 10.852], [3.074, 8.109, 15.779], [4.117, 0.747, 10.675], [3.767, 7.812, 11.574], [6.123, 2.659, 11.139], [9.467, 3.548, 12.97], [1.494, 6.2, 10.171], [0.407, 1.832, 6.764], [3.043, 1.366, 8.482], [9.001, 9.326, 8.612], [4.945, 4.82, 6.383], [0.233, 7.231, 5.714], [8.736, 0.013, 14.957], [9.237, 6.753, 6.152], [3.478, 7.908, 9.978], [8.638, 3.799, 6.438], [2.546, 6.866, 9.137], [3.883, 5.871, 6.957], [1.753, 7.31, 6.24], [1.122, 6.547, 11.722], [6.432, 2.045, 12.605], [10.472, 1.188, 12.335], [9.83, 2.774, 5.937], [2.514, 5.866, 6.062], [5.71, 3.415, 8.41], [1.046, 5.332, 12.75], [1.523, 1.666, 12.428], [7.04, 8.724, 6.236], [6.099, 5.094, 10.325], [5.19, 0.984, 13.04], [8.46, 1.379, 8.418], [5.474, 3.636, 9.987], [7.908, 1.451, 12.397], [4.424, 7.41, 6.982], [8.616, 7.577, 11.748], [5.634, 8.903, 5.432], [6.204, 5.8, 11.778], [9.283, 2.242, 12.029], [9.16, 6.843, 7.775], [8.917, 5.226, 5.724], [3.179, 1.902, 9.986], [8.037, 7.666, 10.212], [3.354, 1.25, 6.914], [6.888, 8.104, 7.758], [10.18, 7.249, 11.659], [7.098, 3.296, 6.141], [4.581, 2.198, 6.402], [8.854, 0.055, 7.568], [10.292, 2.705, 15.372], [6.933, 3.034, 19.22], [1.863, 7.658, 7.859], [7.628, 6.392, 12.266], [4.957, 6.792, 11.878], [4.02, 0.194, 12.172], [8.114, 7.74, 5.49], [9.112, 1.496, 24.553], [6.977, 1.228, 18.484], [7.949, 5.075, 21.007], [6.303, 1.494, 24.604], [9.113, 4.998, 24.551], [7.838, 8.445, 20.949], [1.373, 3.245, 22.792], [3.868, 8.495, 24.554], [2.86, 10.401, 18.8], [8.976, 4.516, 18.478], [2.294, 10.161, 16.368], [10.407, 10.243, 24.18], [0.05, 2.945, 19.88], [4.364, 3.379, 20.481], [3.863, 1.501, 24.549], [3.671, 5.37, 17.459], [7.74, 1.496, 23.081], [8.067, 9.983, 18.869], [3.904, 6.744, 22.595], [0.476, 0.197, 19.926], [9.119, 8.497, 24.554], [3.21, 1.785, 16.147], [2.798, 4.868, 20.963], [3.86, 4.999, 24.555], [6.302, 4.994, 24.605], [3.898, 3.252, 22.595], [2.186, 6.766, 16.941], [5.157, 6.745, 24.18], [5.104, 8.277, 15.459], [2.492, 4.996, 23.079], [1.637, 1.731, 19.177], [8.974, 6.763, 20.448], [3.856, 6.576, 20.476], [6.623, 3.246, 22.791], [10.41, 6.745, 24.176], [1.258, 8.644, 17.382], [4.688, 3.604, 15.651], [8.174, 1.376, 20.862], [10.297, 8.316, 20.267], [9.149, 3.244, 22.597], [8.538, 3.304, 20.326], [1.5, 8.878, 19.39], [7.74, 4.996, 23.08], [4.225, 10.383, 20.408], [9.152, 10.244, 22.596], [1.053, 4.996, 24.602], [6.556, 9.118, 14.441], [9.194, 10.093, 20.517], [1.053, 1.494, 24.608], [6.309, 8.497, 24.606], [6.626, 10.244, 22.788], [5.152, 3.246, 24.178], [7.356, 5.115, 15.902], [5.121, 8.271, 20.279], [6.628, 6.747, 22.794], [5.16, 10.244, 24.179], [1.376, 10.246, 22.792], [3.903, 10.242, 22.597], [0.897, 10.457, 15.129], [9.153, 6.747, 22.594], [3.497, 2.893, 18.708], [2.495, 8.497, 23.08], [2.489, 1.496, 23.081], [2.718, 1.514, 20.912], [5.191, 5.179, 20.157], [1.379, 6.747, 22.786], [8.705, 1.485, 17.397], [10.403, 3.244, 24.18], [6.367, 2.638, 14.15], [7.745, 8.496, 23.082], [1.06, 8.494, 24.603], [2.704, 8.629, 20.983], [0.242, 4.657, 18.79], [6.08, 1.4, 16.637], [1.335, 3.421, 17.766], [5.881, 7.946, 17.169], [5.958, 4.739, 14.794], [0.201, 5.707, 20.292], [2.567, 7.082, 18.92], [2.587, 0.488, 12.83], [3.037, 3.766, 16.844], [2.347, 7.481, 12.274], [8.821, 6.36, 16.618], [5.561, 10.28, 18.781], [8.648, 7.927, 15.476], [0.914, 0.883, 17.415], [9.965, 1.057, 16.054], [8.191, 7.084, 18.559], [5.09, 6.341, 14.817], [4.95, 1.523, 15.286], [9.878, 5.453, 15.078], [6.597, 8.499, 18.952], [1.975, 4.836, 15.656], [4.26, 10.234, 15.358], [5.28, 1.549, 20.629], [0.285, 6.114, 17.434], [5.967, 4.665, 12.894], [0.359, 4.214, 14.145], [1.716, 2.862, 13.462]]}, "structure_after_r2SCAN": {"cell_angstrom": [10.5, 10.5, 30.0], "elements": "Si O Si O O O O O O Si O O Si O O O Si O O O Si O O O Si O O O O O Si O Si Si Si Si Si Si O O O O O Si Si O O O Si O O Si O Si Si O O Si O Si O O O O Si O O O O O Si O O Hf O O O O O O O O Hf Hf O Hf O O Hf O O O O O O O O O Hf Hf Hf Hf Hf Hf Hf O Hf O O O O O Hf Hf Hf Hf O O O Hf O O O Hf O O O Hf O O O O O Hf Hf O O O O Hf O Hf O O Nb O O O Nb O O O Nb O Zr O O O Nb O O Nb O Zr O O O O O Nb O", "tags": "001010011000010001111111000001010000111000110110110101100110010001101110211221221112112121212112221212111221111211212211222211222212122112121221111111111111111111111111111", "positions_angstrom": [[4.132, 8.754, 6.094], [2.688, 8.373, 5.392], [7.98, 8.982, 14.341], [7.721, 10.191, 6.455], [8.461, 8.727, 12.788], [3.812, 10.216, 6.702], [1.936, 1.716, 6.213], [3.842, 3.327, 10.142], [4.285, 9.072, 12.251], [5.612, 3.394, 6.806], [0.353, 2.418, 8.302], [10.269, 0.332, 6.808], [8.254, 7.881, 8.63], [9.218, 2.786, 10.478], [8.756, 3.938, 8.065], [3.432, 5.638, 8.512], [9.342, 2.672, 8.896], [1.773, 1.987, 10.832], [2.855, 7.909, 15.655], [4.035, 0.686, 10.645], [3.69, 7.737, 11.59], [6.055, 2.598, 11.11], [9.364, 3.486, 12.93], [1.472, 6.188, 10.147], [0.407, 1.832, 6.764], [3.043, 1.366, 8.482], [9.001, 9.326, 8.612], [4.945, 4.82, 6.383], [0.233, 7.231, 5.714], [8.487, -0.078, 14.877], [9.237, 6.753, 6.152], [3.469, 7.889, 9.991], [8.638, 3.799, 6.438], [2.546, 6.866, 9.137], [3.883, 5.871, 6.957], [1.753, 7.31, 6.24], [1.058, 6.47, 11.704], [6.345, 1.984, 12.582], [10.376, 1.116, 12.258], [9.83, 2.774, 5.937], [2.514, 5.866, 6.062], [5.71, 3.415, 8.41], [0.995, 5.227, 12.697], [1.424, 1.59, 12.386], [7.04, 8.724, 6.236], [6.026, 5.066, 10.335], [5.094, 0.907, 12.978], [8.46, 1.379, 8.418], [5.428, 3.605, 9.981], [7.819, 1.393, 12.359], [4.424, 7.41, 6.982], [8.552, 7.515, 11.729], [5.634, 8.903, 5.432], [6.119, 5.734, 11.806], [9.192, 2.186, 11.997], [9.16, 6.843, 7.775], [8.917, 5.226, 5.724], [3.128, 1.88, 9.988], [8.007, 7.632, 10.19], [3.354, 1.25, 6.914], [6.888, 8.104, 7.758], [10.105, 7.144, 11.654], [7.098, 3.296, 6.141], [4.581, 2.198, 6.402], [8.854, 0.055, 7.568], [10.1, 2.603, 15.291], [6.639, 2.808, 19.046], [1.863, 7.658, 7.859], [7.527, 6.369, 12.25], [4.834, 6.679, 11.928], [3.923, 0.112, 12.128], [8.114, 7.74, 5.49], [8.708, 1.251, 24.401], [6.798, 0.993, 18.359], [7.591, 4.831, 20.858], [5.898, 1.249, 24.451], [8.708, 4.754, 24.399], [7.486, 8.207, 20.793], [0.968, 3.0, 22.64], [3.464, 8.25, 24.402], [2.581, 10.153, 18.675], [8.747, 4.331, 18.403], [2.051, 9.95, 16.212], [10.003, 9.998, 24.028], [-0.242, 2.715, 19.767], [4.035, 3.138, 20.397], [3.459, 1.256, 24.397], [3.476, 5.162, 17.339], [7.336, 1.251, 22.928], [7.832, 9.69, 18.668], [3.5, 6.499, 22.442], [0.15, -0.05, 19.738], [8.714, 8.252, 24.402], [3.011, 1.583, 16.054], [2.424, 4.619, 20.778], [3.456, 4.754, 24.403], [5.898, 4.749, 24.452], [3.493, 3.007, 22.442], [1.95, 6.538, 16.782], [4.753, 6.5, 24.028], [4.865, 8.117, 15.273], [2.087, 4.752, 22.926], [1.306, 1.5, 19.054], [8.626, 6.511, 20.306], [3.521, 6.335, 20.34], [6.219, 3.001, 22.638], [10.005, 6.5, 24.024], [0.993, 8.422, 17.199], [4.465, 3.407, 15.559], [7.846, 1.116, 20.619], [9.966, 8.057, 20.079], [8.745, 2.999, 22.444], [8.232, 3.086, 20.169], [1.186, 8.64, 19.218], [7.335, 4.751, 22.928], [3.91, 10.162, 20.295], [8.748, 9.999, 22.444], [0.649, 4.751, 24.449], [6.372, 8.937, 14.302], [8.881, 9.827, 20.357], [0.648, 1.25, 24.455], [5.905, 8.252, 24.454], [6.222, 10.0, 22.636], [4.748, 3.001, 24.026], [7.178, 4.968, 15.873], [4.766, 8.031, 20.109], [6.224, 6.502, 22.641], [4.756, 9.999, 24.026], [0.972, 10.001, 22.64], [3.498, 9.997, 22.445], [0.67, 10.316, 14.974], [8.748, 6.502, 22.442], [3.261, 2.644, 18.574], [2.091, 8.252, 22.928], [2.084, 1.251, 22.929], [2.36, 1.283, 20.771], [4.864, 4.933, 20.1], [0.974, 6.502, 22.634], [8.541, 1.315, 17.334], [9.999, 2.999, 24.028], [6.241, 2.528, 14.141], [7.34, 8.251, 22.929], [0.655, 8.249, 24.451], [2.339, 8.372, 20.836], [0.014, 4.473, 18.757], [5.88, 1.122, 16.516], [1.104, 3.25, 17.703], [5.586, 7.853, 17.002], [5.784, 4.565, 14.78], [-0.139, 5.464, 20.289], [2.259, 6.833, 18.768], [2.48, 0.394, 12.762], [2.843, 3.526, 16.817], [2.258, 7.431, 12.268], [8.637, 6.235, 16.53], [5.333, 10.121, 18.759], [8.465, 7.827, 15.411], [0.698, 0.686, 17.261], [9.759, 0.936, 15.928], [7.859, 6.865, 18.42], [4.889, 6.151, 14.729], [4.746, 1.345, 15.187], [9.737, 5.403, 14.968], [6.286, 8.29, 18.817], [1.744, 4.649, 15.6], [4.014, 10.063, 15.168], [4.921, 1.334, 20.637], [0.045, 5.922, 17.399], [5.943, 4.551, 12.88], [0.259, 4.136, 14.115], [1.613, 2.752, 13.453]]}, "run_times": ["melt and quench of 2 cells with the learned potential PET-MAD, 64 runs (171 atoms): 4,089 to 6,558 s each on 4 vCPUs (AMD EPYC).", "r²SCAN relaxation, 128 runs (171 atoms): 105 to 1,025 s each on 16 vCPUs (AMD EPYC, Intel Xeon).", "HSE06 single point, 4 runs (171 atoms): 503 to 756 s each on 16 vCPUs (AMD EPYC)."]}